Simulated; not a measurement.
{"formula": "Mn2RuIr", "space_group": "P4/mmm", "property": "magnetic moments under pressure", "method": {"name": "r²SCAN, from cells of slightly less and more volume with the shape and atoms relaxed, at 0 K", "program": "dft", "known_error": "In our tests of r²SCAN on three strongly magnetic metals, the net moment's fall with pressure was within 12% of the measured one in two of them, but three times too small in YFe₂, and in 29 crystals whose d ln m/d ln V was 1 or more, another meta-GGA found no magnetic order in half, and typically differed by a factor of two in the rest."}, "notes": ["r²SCAN can give V, Cr or Mn moments that are too large, or that the real metal lacks, and may then make it far too soft. In one test, on ten metals in which a third or more of the atoms were of those elements and had at least 1 μB, three bulk moduli were 24 to 43% below the measured ones, and the rest within 18%.", "The values leave out spin–orbit coupling.", "The remaining notes are on the crystal's structure and ground state.", "r²SCAN can give a metal moments that are too large, or that the real one lacks, and can choose the wrong order.", "r²SCAN's large moments on Mn made several metals' volumes over 5% too large in our tests."], "caution": "The crystal's structure or ground state is in some doubt; see the notes after the results.", "values": {"log_moment_slope_with_log_volume": 1.05, "hydrostatic_bulk_modulus_GPa": 207}, "structure": {"cell": {"a": 3.846, "c": 3.631}, "sites": [["Mn", "2e", 0, 0.5, 0.5], ["Ru", "1a", 0, 0, 0], ["Ir", "1c", 0.5, 0.5, 0]], "relaxed_in": "r²SCAN", "starting_structure": "a calculated one from the Open Quantum Materials Database"}, "ground_state": {"method": "r²SCAN", "program": "dft", "energy_above_hull_meV_per_atom": 12, "magnetic_order": "antiferromagnetic"}, "notes_on_the_results": {"notes": ["With 2% less and more volume (steps of 0.02 in ln V), and the shape and atoms relaxed, in the same magnetic order, the pressure changes by +4.34 and −3.92 GPa, which is a bulk modulus of 207 GPa. Each 1% of volume changes a by 0.32% and c by 0.36%.", "The integral of the spin density's size, which is 1.95 μB per atom, changes by −2.12% when squeezed and by +2.07% when stretched, so d ln m/d ln V is 1.05.", "The remaining notes are on the crystal's structure and ground state.", "The crystal's relaxation moved far from the starting structure.", "The crystal's relaxation began in space group Pmm2 with 4 atoms in the primitive cell, and ended within 0.03 Å of the higher symmetry of space group P4/mmm."]}, "run_times": {"this_property": ["r²SCAN relaxation in a fixed cell, 7 runs (4 atoms, 3,744 k-points, spin-polarised, 1 step): 21 to 40 s each on 16 vCPUs (Intel Xeon), summing to 3.3 min."]}}